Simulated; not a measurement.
{"formula": "BaPd2As2", "space_group": "P4/mmm", "property": "Seebeck coefficient against doping and temperature", "of": {"carriers": "electrons"}, "method": {"name": "Boltzmann equation at a constant relaxation time, on r²SCAN's bands with spin–orbit coupling", "program": "The DFT code and BoltzTraP2 26.3.1", "known_error": "In our tests on six undoped semimetals at 300 K, it had the wrong sign in four, and missed the measured coefficients by 9 to 177 μV/K. In later tests with the DFT code on ScAs and WSi₂, whose bands overlap by over 1 eV, it had the right signs, and missed their small coefficients by up to 7 μV/K. Our only test on a doped crystal whose bands overlap by over 0.1 eV in r²SCAN was Cu₃SbSe₄, which is really a semiconductor, and there it missed measured coefficients by up to 340 μV/K."}, "notes": ["Each mass is that of one parabolic band with as many electrons and the same conductivity or Seebeck coefficient. Those are of the electrons alone, and count the undoped crystal's own among them.", "The values without an axis are for grains of all orientations side by side.", "While one sign of carrier conducts, the coefficient depends on how the relaxation time changes with energy, and not on its length. The second set of values has scattering in proportion to the density of states, which in doped crystals missed measurements by more, nearly always falling short, and sometimes had the wrong sign. Among undoped semimetals it had the measured sign in CoSi, NbP, NbAs, TaAs and ScAs, but on r²SCAN's bands not in Fe₂VAl.", "Doping only moves the Fermi level in the static crystal's bands, which is crude at 10²¹ per cm³. Phonon drag and polarons are left out, and whether the crystal can be so doped or so heated isn't calculated."], "caution": "Some of these results are doubtful; see the notes after them.", "structure": {"cell": {"a": 4.376, "c": 5.822}, "sites": [["Ba", "1a", 0, 0, 0], ["Pd", "2e", 0, 0.5, 0.5], ["As", "2h", 0.5, 0.5, 0.2729]], "relaxed_in": "r²SCAN", "starting_structure": "a calculated one from the Materials Project"}, "values": {"net_doping_per_cm3": [1e+18, 1e+19, 1e+20, 1e+21], "seebeck_coefficient_microvolt_per_K": {"300 K": [-8, -8, -7, -3], "600 K": [-12, -12, -12, -7], "900 K": [-16, -16, -15, -12]}, "seebeck_coefficient_with_scattering_by_density_of_states_microvolt_per_K": {"300 K": [-23, -23, -22, -7], "600 K": [-37, -37, -35, -17], "900 K": [-45, -45, -43, -26]}, "seebeck_coefficient_by_axis_microvolt_per_K": {"a": {"300 K": [-4, -4, -4, -1], "600 K": [-9, -9, -8, -4], "900 K": [-12, -12, -12, -7]}, "c": {"300 K": [-22, -22, -21, -9], "600 K": [-27, -27, -27, -21], "900 K": [-31, -31, -31, -29]}}, "conductivity_over_relaxation_time_1e18_per_ohm_m_s": {"300 K": [360, 360, 370, 390], "600 K": [360, 360, 360, 380], "900 K": [360, 360, 360, 380]}, "conductivity_over_relaxation_time_by_axis_1e18_per_ohm_m_s": {"a": {"300 K": [440, 440, 440, 460], "600 K": [440, 440, 440, 450], "900 K": [430, 430, 430, 450]}, "c": {"300 K": [200, 210, 210, 250], "600 K": [210, 210, 210, 250], "900 K": [220, 220, 220, 250]}}, "undoped_seebeck_coefficient_microvolt_per_K": {"300 K": -8, "600 K": -12, "900 K": -16}, "undoped_seebeck_coefficient_with_scattering_by_density_of_states_microvolt_per_K": {"300 K": -23, "600 K": -37, "900 K": -45}, "undoped_seebeck_coefficient_by_axis_microvolt_per_K": {"a": {"300 K": -4, "600 K": -9, "900 K": -12}, "c": {"300 K": -22, "600 K": -27, "900 K": -31}}, "undoped_conductivity_over_relaxation_time_1e18_per_ohm_m_s": {"300 K": 360, "600 K": 360, "900 K": 360}, "undoped_conductivity_over_relaxation_time_by_axis_1e18_per_ohm_m_s": {"a": {"300 K": 440, "600 K": 440, "900 K": 430}, "c": {"300 K": 200, "600 K": 210, "900 K": 220}}, "undoped_carriers_of_each_sign_per_cm3": {"300 K": 4.7e+21, "600 K": 4.7e+21, "900 K": 4.7e+21}, "fermi_level_above_the_conduction_band_bottom_eV": {"300 K": [0.33, 0.33, 0.34, 0.43], "600 K": [0.34, 0.34, 0.35, 0.43], "900 K": [0.36, 0.36, 0.37, 0.44]}, "conductivity_mass_in_electron_masses": {"300 K": [0.76, 0.76, 0.76, 0.75], "600 K": [0.77, 0.77, 0.76, 0.75], "900 K": [0.76, 0.76, 0.76, 0.75]}, "seebeck_mass_in_electron_masses": {"300 K": [1.0, 1.0, 1.0, 0.74], "600 K": [1.1, 1.1, 1.1, 0.85], "900 K": [1.2, 1.1, 1.1, 0.95]}, "highest_power_factor_over_relaxation_time_1e10_W_per_m_K2_s": {"300 K": 2.1, "600 K": 5.6, "900 K": 9.1}, "doping_at_that_power_factor_per_cm3": {"300 K": 1e+17, "600 K": 1e+17, "900 K": 1e+17}, "seebeck_coefficient_at_that_power_factor_microvolt_per_K": {"300 K": -8, "600 K": -12, "900 K": -16}, "overlap_of_these_bands_eV": 2.05}, "ground_state": {"method": "r²SCAN", "program": "dft", "energy_above_hull_meV_per_atom": 0, "magnetic_order": "none"}, "notes_on_the_results": {"notes": ["The undoped crystal's own electrons and holes change the coefficient by 10 μV/K or more up to 10²¹ per cm³ at 300 K, up to 10²¹ at 600 K and up to 10²¹ at 900 K, and the second set's often at heavier doping and lower temperature too. Those values hang on the overlap, and on giving electrons and holes the same relaxation time. r²SCAN can close a real gap.", "The bands have an overlap of 2.05 eV, against an overlap of 2.04 eV without spin–orbit coupling. A narrow gap or an overlap can change much with the method, and these results with it.", "Within 0.3 eV of their bottom, the conduction bands have minima at a point near k = (0.5, 0.27, 0.42) (8 valleys). Here k is in the reciprocal axes of the conventional cell. Valleys with a barrier of under 15 meV between them count as one.", "BoltzTraP2 interpolated the bands from 781 k-points that symmetry leaves distinct, and misses further points in and around the overlap by about 7 meV.", "If the real crystal has a gap, even HSE06 may leave it too narrow or closed, since the structure was relaxed without one, which can move the bonds that set it.", "The undoped values hang on the overlap, and the coefficient above all on the assumption that electrons and holes have the same relaxation time.", "The highest power factor is sought among the dopings of 10¹⁷ to 10²¹ per cm³ that give the coefficient the carriers' own sign, and leave the Fermi level within 0.5 eV of the overlap. At 300, 600 and 900 K it is still rising at one of those limits. At 300, 600 and 900 K its coefficient is under 100 μV/K in size, so the carriers' own conduction of heat would leave a poor thermoelectric."]}, "run_times": {"this_property": ["r²SCAN+SOC single point with band energies, 4 runs (5 atoms, 490 k-points): from 11 s (bands at 48 k-points) to 33 s (bands at 254 k-points) on 16 vCPUs (AMD EPYC), summing to 1.8 min.", "BoltzTraP2, band interpolation and Boltzmann transport (5 atoms, 8 bands, 781 irreducible k-points): 27 s on 4 vCPUs (AMD EPYC).", "BoltzTraP2, band interpolation and search for valleys (5 atoms, 8 bands, 781 irreducible k-points): 21 s on 4 vCPUs (AMD EPYC).", "Together these used 31 vCPU-minutes."]}}